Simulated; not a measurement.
{"formula": "BaCuO2(O2)", "space_group": "P-1", "property": "surface energy and band edges", "of": {"face": "(0 0 1)", "termination": "O, with BaO at 0.48 Å beneath it as cut"}, "method": {"name": "r²SCAN on a slab, with HSE06 for the band edges that are marked so", "program": "dft", "known_error": "Magnets with a gap are untested, and on ten faces of other crystals ionisation energies were on average 0.8 eV too low in r²SCAN and 0.4 eV off in HSE06, and up to 1.7 and 1.1 too low."}, "notes": ["The slab was started in the crystal's magnetic order, and no other was tried at the face.", "The moments are sizes, for each element's outermost atoms, however deep those lie. Each is within a sphere whose radius is about 0.4 of its atom's shortest bond, so a change in that bond at the face changes the value by that alone.", "The slab's atoms weren't shaken in DFT, so any distortion that orders the orbitals at the face may have been missed. In our tests with a U on six faces whose ions have a choice of orbitals, shaking lowered two surface energies, by 12 and 23%.", "The slab is bare and stoichiometric. A learned potential (PET-OMat) chose its cut and starting positions, from which r²SCAN relaxed it, with its middle held. A reconstruction may have been missed.", "The remaining notes are on the crystal's structure and ground state.", "Where the moments lie on non-metals, the gap in r²SCAN can be far narrower than a hybrid functional's.", "r²SCAN can choose the wrong magnetic order, or give one to a crystal that really has none."], "caution": "Some of these results are doubtful; see the notes after them.", "structure": {"cell": {"a": 4.626, "b": 5.967, "c": 6.835, "alpha": 72.58, "beta": 86.85, "gamma": 85.14}, "sites": [["Ba", "2i", 0.22, 0.0949, 0.2058], ["Cu", "2i", 0.1868, 0.3914, 0.6494], ["O", "2i", 0.0675, 0.6947, 0.5058], ["O", "2i", 0.2622, 0.0988, 0.8063], ["O", "2i", 0.3229, 0.6162, 0.1267], ["O", "2i", 0.4649, 0.518, 0.7711]], "relaxed_in": "r²SCAN", "starting_structure": "a calculated one from the Alexandria database", "slab": {"atoms": 36, "thickness_A": 19.6, "surface_cell": {"a": 4.63, "b": 5.97, "gamma": 85.1}}}, "values": {"surface_energy_J_per_m2": 0.33, "ionisation_energy_eV": 4.67, "electron_affinity_eV": 3.78, "ionisation_energy_hse06_eV": 5.68, "electron_affinity_hse06_eV": 3.1, "gap_at_face_eV": 0.88, "tensile_surface_stress_averaged_over_directions_N_per_m": 0.4, "outer_atoms_move_out_from_slab_middle_A": {"O": 0.14}, "moment_within_spheres_of_topmost_atoms_μB": {"O": 0.36}, "their_moment_within_spheres_in_the_crystal_μB": {"O": 0.33}}, "ground_state": {"method": "r²SCAN", "program": "dft", "energy_above_hull_meV_per_atom": 83, "magnetic_order": "antiferromagnetic"}, "notes_on_the_results": {"notes": ["Those differ slightly, which adds to the error of any difference between the runs, and can by itself fail a check.", "The cut breaks 7.3 Ba–O (2.72 Å) bonds per nm², besides 21.8 Ba–O (3.22 to 3.48 Å) contacts, for the two new faces together."]}, "run_times": {"this_property": ["The learned potential PET-OMat, first guess at the structure, which DFT may not use (12 atoms): 9 s on 4 vCPUs (AMD EPYC).", "The learned potential PET-OMat, screening and relaxations of candidate slabs, 3 runs (at most 96 atoms): from 85 s (1 face) to 8.7 min (15 faces) on 16 vCPUs (AMD EPYC), summing to 12 min.", "r²SCAN relaxation in a fixed cell, 5 runs (spin-polarised, cell with vacuum): from 47 s (24 atoms, 20 k-points, 6 steps) to 2.4 min (60 atoms, 16 k-points, 6 steps) on 16 vCPUs (AMD EPYC), summing to 7.5 min.", "r²SCAN single point, 12 runs (spin-polarised): from 18 s (24 atoms, 12 k-points, cell with vacuum) to 2.3 min (60 atoms, 25 k-points, cell with vacuum) on 16 vCPUs (AMD EPYC), summing to 11 min.", "r²SCAN single point with band energies, 4 runs (spin-polarised): from 18 s (12 atoms, 112 k-points, bands at 1 k-point) to 3.6 min (60 atoms, 25 k-points, bands at 29 k-points, cell with vacuum) on 16 vCPUs (AMD EPYC), summing to 8.4 min.", "r²SCAN single point with band energies (12 atoms, 45 k-points, bands at 1 k-point, spin-polarised): 29 s on 4 vCPUs (AMD EPYC).", "HSE06 single point with band energies (12 atoms, 45 k-points, bands at 2 k-points, spin-polarised): 44 s on 16 vCPUs (AMD EPYC).", "HSE06 single point, 3 runs (spin-polarised, cell with vacuum): from 1.9 min (24 atoms, 12 k-points) to 3.5 min (36 atoms, 9 k-points) on 16 vCPUs (AMD EPYC), summing to 8.5 min.", "r²SCAN relaxation in a fixed cell, with its SCF unconverged (36 atoms, 16 k-points, spin-polarised, cell with vacuum): 6.0 min on 16 vCPUs (AMD EPYC).", "r²SCAN relaxation in a fixed cell (36 atoms, 16 k-points, spin-polarised, cell with vacuum, 8 steps): 22 min on 32 vCPUs (AMD EPYC).", "Together these used 26 vCPU-hours.", "These runs were for 3 cuts of its faces together."]}}